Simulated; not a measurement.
{"formula": "C28H16Br4N4", "space_group": "P-1", "property": "Bader charges", "method": {"name": "r²SCAN+rVV10, with Bader's analysis of the density", "program": "our DFT code", "known_error": "In our tests on over 100 crystals, our DFT code's and VASP's mean charges of an element differed by 0.01 e in the median, and by about 0.3 e at most, in perchlorates, where our DFT code's match a calculation with all the electrons."}, "notes": ["Sites are numbered by element in the order of the structure's list, and are given only where an element's atoms differ by 0.05 e or more.", "A Bader charge is not an oxidation state: in a salt it's usually smaller, and in an alloy it also counts how the atoms share the space.", "Our own script averages the atoms' charges, and gives any maximum of the density on a bond between two like atoms of a non-metal or metalloid to those atoms.", "The remaining notes are on the crystal's structure and ground state.", "In a crystal of molecules, the gap in r²SCAN+rVV10 was typically 35 to 45% narrower than by G₀W₀ in our tests."], "values": {"mean_charges_e": {"C": 0.13, "H": 0.07, "N": -1.26, "Br": 0.04}, "charges_of_unlike_sites_e": {"C1": -0.03, "C2": -0.04, "C3": -0.03, "C4": 0.56, "C5": -0.02, "C6": 0.55, "C7": -0.03, "C8": -0.05, "C9": -0.01, "C10": 0.0, "C11": -0.02, "C12": -0.1, "C13": 0.56, "C14": 0.56, "H1": 0.05, "H2": 0.08, "H3": 0.06, "H4": 0.13, "H5": 0.06, "H6": 0.06, "H7": 0.05, "H8": 0.07, "Br1": 0.01, "Br2": 0.07}, "mean_basin_volumes_Å3": {"C": 10.5, "H": 6.6, "N": 15.6, "Br": 33.4}}, "structure": {"cell": {"a": 5.988, "b": 10.023, "c": 10.968, "alpha": 68.4, "beta": 85.05, "gamma": 79.41}, "sites": [["C", "2i", 0.0196, 0.3017, 0.0559], ["C", "2i", 0.0924, 0.8286, 0.6755], ["C", "2i", 0.108, 0.1133, 0.7914], ["C", "2i", 0.1234, 0.1241, 0.2761], ["C", "2i", 0.1629, 0.1763, 0.656], ["C", "2i", 0.1806, 0.1903, 0.139], ["C", "2i", 0.186, 0.6553, 0.8941], ["C", "2i", 0.2427, 0.7211, 0.7592], ["C", "2i", 0.2585, 0.0076, 0.8758], ["C", "2i", 0.3642, 0.5496, 0.3313], ["C", "2i", 0.3695, 0.1338, 0.607], ["C", "2i", 0.4557, 0.5165, 0.4452], ["C", "2i", 0.4689, 0.9761, 0.3088], ["C", "2i", 0.4738, 0.9585, 0.8286], ["H", "2i", 0.0569, 0.8493, 0.1728], ["H", "2i", 0.0638, 0.3502, 0.9529], ["H", "2i", 0.0384, 0.2588, 0.5914], ["H", "2i", 0.1343, 0.8821, 0.5725], ["H", "2i", 0.219, 0.9586, 0.9794], ["H", "2i", 0.3085, 0.5704, 0.9581], ["H", "2i", 0.409, 0.6863, 0.7231], ["H", "2i", 0.4144, 0.1796, 0.5038], ["N", "2i", 0.2686, 0.0183, 0.3585], ["N", "2i", 0.3811, 0.1477, 0.0891], ["Br", "2i", 0.1127, 0.4662, 0.317], ["Br", "2i", 0.4789, 0.6738, 0.1721]], "relaxed_in": "r²SCAN+rVV10", "starting_structure": "a measured one from the Crystallography Open Database"}, "ground_state": {"method": "r²SCAN+rVV10", "program": "our DFT code", "energy_above_hull_meV_per_atom": 398, "magnetic_order": "none"}, "notes_on_the_results": {"notes": ["The remaining notes are on the crystal's structure and ground state.", "Its volume ends 6% smaller than in the measured structure from which it began. The calculation leaves out thermal and zero-point expansion."]}, "run_times": {"this_property": ["Our DFT code, r²SCAN+rVV10 single point with Bader charges (52 atoms, 72 k-points): 47 s on 16 vCPUs (Intel Xeon)."]}}